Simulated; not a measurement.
{"title": "Selective deposition: binding and first reactions of Ru(tmm)(CO)₃ [tricarbonyl(trimethylenemethane)ruthenium] on Cu(100), with half a layer of Cl in fourfold hollows (c(2×2))", "notation": "A star marks what is bound to the surface. tmm is trimethylenemethane and CO is carbonyl.", "series": [{"series": "Selective deposition: Ru(tmm)(CO)₃ [tricarbonyl(trimethylenemethane)ruthenium] on each surface", "what_changes": "the surface"}, {"series": "Selective deposition: each precursor on Cu(100), with half a layer of Cl in fourfold hollows (c(2×2))", "what_changes": "the precursor"}], "method": {"slab": "The slab was cut from the bulk crystal, with 4 atomic layers. The lowest 2 are held at the bulk's places. For this record DFT relaxed all but the 32 held atoms of the slab's 72 (Cu₆₄Cl₈), in a periodic cell of 10.07 by 10.07 Å at 90° (1.01 nm²) that is 27.5 Å high.", "dft": "Plane-wave PAW DFT, with a cutoff of 540 eV (around which the plane waves fade out), a 4×4 mesh of k-points shifted from Γ by 0.5 and 0.5 of a step, Gaussian smearing of 0.2 eV and a dipole correction. Each gas is one molecule in a box, at the same cutoff. Structures were converged on r²SCAN+rVV10's own forces, to 0.03 eV/Å unless a doubt says otherwise, by our optimiser, in which a learned potential only chooses the next point. Each energy is then a single point with a search for lower electronic states, magnetic ones included. The values in optB88-vdW, rev-vdW-DF2 and RPBE are such single points on r²SCAN+rVV10's structures, and not those methods' own minima or saddles. RPBE has no dispersion term, so can put a state that dispersion binds, as it does a large adsorbed molecule, far too high.", "search_for_poses": "Poses of the whole molecule were proposed by the learned potential PET-MAD-S 1.6.0 and another learned potential, from 240 starts and by brief heating. DFT relaxed 6 of the lowest. The bound state is the lowest that stayed whole, of those and of the reactions' own starts, and a lower one may exist.", "search_for_reactions": "The sorts of reaction were chosen by rule, from the molecule's groups and the face's sites. Each was searched with the potential PET-MAD (PET-MAD-S 1.6, learned from r²SCAN without spin), with D3(BJ) added, from many docked starts at a few sites of each kind and from the lowest poses, by climbing from half-made bonds and by driving them. DFT followed the likeliest paths of the likeliest sorts, going by their tops and by how firmly their products are held. A product is its own path's, and a lower one may lie at another site. A saddle has a negative curvature in DFT, and was followed down on both sides. No barrier was searched for between the gas, the bound state and a path's own start. A lower path, or another reaction altogether, may exist.", "warnings": "The optimiser's points go through the program's interface for dynamics, which can warn of a trajectory's energy whenever the search jumps to an unrelated structure. A real change of electronic state at a given structure shows against its single point, and is then listed as a doubt.", "states": "All of these are r²SCAN+rVV10's, unless a key names another method. An atom's number is its place in the cell, and a bonded neighbour is any atom within about 1.3 times the sum of the covalent radii, which at a saddle can be a mere contact. Energies count from the surface before the step, with any arriving gas far away. An imaginary wavenumber is from DFT's curvature along a direction that the optimiser's model gave, so its size is a lower limit. Where a molecule has no bound empty level, its LUMO is a state of its box. The dipole is the whole cell's, and is positive where its positive end is on top. Lists of vibrations hold the other atoms still, and so can give a smaller imaginary one. Positions are those of the molecule and the atoms that hold it, with the vacuum along +z."}, "known_errors": ["This method's transition states missed our check against measurements: r²SCAN+rVV10 put 18 of 19, mostly of small molecules on silicon and metals, lower against the gas than experiments do, and was off by 0.38 eV on average (76% of their mean size, or 3.7 decades in a rate at 250 °C), and rev-vdW-DF2 by 0.30 eV (59%). A second check judged r²SCAN+rVV10's mean errors by pass marks that we fixed beforehand. Its measurements are mostly of small molecules, and its desorptions mostly of weakly bound ones, near 200 K. The 55 free-energy barriers to desorption from metals were 22% off, mostly too high, which passes, but is no better than guessing one value for all (rev-vdW-DF2 was 30% off, mostly too low, and misses). Without Au and Ag r²SCAN+rVV10's error is 32%, which would miss. The 31 on bare oxides and graphite were 18% off, which passes (rev-vdW-DF2 was 29% off, and misses). The 20 prefactors of desorption were 1.5 decades off, mostly too high, which only just passes, but is no better than guessing one value for all. The 16 free-energy barriers to a first reaction on metals were 26% off, mostly too low, which misses (rev-vdW-DF2 was 26% off, mostly too low, and misses). The 14 free-energy barriers to a layer's decomposition on metals were 51% off, mostly too high, which misses, and is no better than guessing one value for all (rev-vdW-DF2 was 50% off, and misses). The worst was four times too high, in a perfect layer that left its fragments no free site, and 3 more layers gave no value. The 10 chances that a precursor reacts at a collision were 4.2 decades off, too high in 8, which misses, and is no better than guessing one value for all (rev-vdW-DF2 was 4.0 decades off, too high in 8, and misses). About half of those references are our estimates from the dose that saturates a face, whereas the calculation is for its best site. The 12 chances that H₂ or CH₄ reacts at a collision with a metal were 1.6 decades off, too high in 12, which passes (rev-vdW-DF2 was 1.0 decades off, too high in 10, and passes). The 43 full layers' densities were 27% off, which misses. On metals the outcome was right for 42 of 43 molecules that react on heating, and 18 of 27 that leave whole, which misses. Another 5 of its slowest cases hadn't ended. No rate was checked for a precursor of Mo, Ru or Hf, on a native oxide, or for any precursor on a layer.", "In r²SCAN+rVV10, 39 bound states moved by 0.02 eV on average (1% of the binding), and by 0.2 eV at most. The tops of 34 fastest reactions moved by 0.11 eV (11% of the barrier): four were lower by 0.1 to 0.5 eV, and three were higher, the worst by 0.8 and 1.2 eV. Once a slower reaction's top fell by 0.5 eV, which made it the fastest. Both searches share their potentials and their rules for sites, so they can miss the same path.", "Outside the rates, energies are electronic ones, extrapolated to no smearing, with no zero-point, thermal or entropy terms and no spin–orbit coupling. They hold for this slab and coverage, and the slab's size wasn't varied for this case.", "The face is one ideal slab, without steps, defects or impurities other than any that its description names, and it carries one such molecule in each cell.", "These are calculated steps on ideal slabs, and no forecast of whether or where a film grows, even where the methods agree. A rule that we built on such steps called 22 of 50 published cases of selective deposition rightly (44%), where always saying “no selectivity” gets 25."], "binding": {"value": {"quantity": "adsorption energy, which is negative where it binds. With its sign turned it's the barrier to desorption, if none lies in the way of adsorption", "eV": {"r²SCAN+rVV10": -0.47, "optB88-vdW": -0.56, "rev-vdW-DF2": -0.38, "RPBE": 0.29}, "agreement": "The slab's 3 methods with dispersion agree on the sign, and span 0.18 eV, or 38% of r²SCAN+rVV10's value. RPBE, without dispersion, has the opposite sign to r²SCAN+rVV10."}, "relaxed_poses_above_the_lowest_in_r²SCAN+rVV10_eV": "0.00, 0.02, 0.02, 0.04, 0.04, 0.04. These are the relaxations' own energies, before any search for a lower magnetic state.", "held_by": "no bond or hydrogen bond, going by distances", "shortest_distances_Å": {"its C to the face's Cl": 3.37}, "states": {"the surface alone": {"bonded_neighbours_Å": {"Cl67": "Cu58 2.42, Cu55 2.43, Cu59 2.43, Cu54 2.43"}, "bader_charges_e": {"Cl67": -0.54}, "work_function_eV": 5.36, "dipole_e_Å": -0.42}, "the free molecule": {"bonded_neighbours_Å": {"Ru73": "C86 1.91, C84 1.91, C88 1.91, C75 2.08, C74 2.24, C77 2.24, C76 2.24", "C86": "O87 1.14, Ru73 1.91", "C88": "O89 1.14, Ru73 1.91"}, "bader_charges_e": {"Ru73": 0.9, "C86": 1.01, "C88": 1.01}, "homo_lumo_gap_eV": {"r²SCAN+rVV10": 5.03}}, "the bound molecule": {"bonded_neighbours_Å": {"Cl67": "Cu58 2.42, Cu54 2.42, Cu59 2.42, Cu55 2.42", "Ru73": "C84 1.91, C86 1.91, C88 1.91, C75 2.08, C74 2.24, C76 2.24, C77 2.24", "C86": "O87 1.14, Ru73 1.91", "C88": "O89 1.14, Ru73 1.91"}, "bader_charges_e": {"Cl67": -0.54, "Ru73": 0.9, "C86": 1.0, "C88": 1.0, "sum over the atoms from the gas": -0.01}, "work_function_eV": 5.21, "dipole_e_Å": -0.34}}, "vibrations": {"method": "r²SCAN+rVV10, harmonic, with imaginary wavenumbers written as negative", "moving_atoms": "C7H6O3Ru", "zero_point_energy_less_the_reactants_eV": 0.01, "wavenumbers_per_cm": [3224, 3223, 3221, 3130, 3126, 3126, 2106, 2048, 2026, 1506, 1493, 1490, 1369, 1368, 1047, 1046, 991, 967, 928, 901, 898, 825, 824, 794, 766, 567, 554, 553, 484, 484, 474, 472, 467, 441, 434, 432, 392, 351, 350, 106, 105, 96, 91, 83, 80, 47, 35, 30, 28, 17, 12]}, "positions_Å": "Cu54 7.55 -2.52 11.36; Cu55 7.55 0.00 11.36; Cu58 10.07 -2.52 11.36; Cu59 10.07 0.00 11.36; Cl67 8.81 -1.26 12.99; Ru73 8.83 -0.14 16.99; C74 10.04 1.46 17.98; C75 8.82 1.90 17.36; C76 7.62 1.46 17.99; C77 8.82 1.83 15.93; H78 10.98 1.67 17.48; H79 10.07 1.38 19.06; H80 6.67 1.66 17.51; H81 7.60 1.38 19.07; H82 7.89 2.04 15.40; H83 9.73 2.05 15.39; C84 8.84 -1.39 18.44; O85 8.84 -2.10 19.34; C86 10.27 -0.93 16.01; O87 11.17 -1.36 15.44; C88 7.37 -0.93 16.03; O89 6.47 -1.36 15.47"}, "reactions": [{"sort": "scission of its Ru–CO bond", "equation": "Ru(tmm)(CO)₃ → Ru(tmm)(CO)₂* + CO*, and then CO leaves to the gas", "reacting_bonds": {"where_the_path's_search_began": "with only the ligand brought to a Cu atom bonded to two Cl and eight Cu", "bonds_to_break": ["Ru73–C86"], "pairs_that_the_search_drew_together": ["C86–Cu49"]}, "outcome": "One saddle was found on the path. The product has a lower form, which a learned potential found and DFT relaxed, and the way to it wasn't calculated. The reaction energy is that form's. The by-product was then taken away and the rest relaxed by DFT, with no saddle for its leaving searched for.", "doubts": ["Some of these results are doubtful; see the notes after them."], "values": [{"quantity": "barrier, from the bound molecule to the highest saddle", "eV": {"r²SCAN+rVV10": 2.17, "optB88-vdW": 1.79, "rev-vdW-DF2": 2.0, "RPBE": 1.97}, "agreement": "The slab's 3 methods with dispersion span 0.38 eV, or 18% of r²SCAN+rVV10's value."}, {"quantity": "energy of the highest saddle, from the reactants apart", "eV": {"r²SCAN+rVV10": 1.71, "optB88-vdW": 1.23, "rev-vdW-DF2": 1.62, "RPBE": 2.26}, "agreement": "The slab's 3 methods with dispersion agree on the sign, and span 0.48 eV, or 28% of r²SCAN+rVV10's value. RPBE, without dispersion, has the same sign as r²SCAN+rVV10."}, {"quantity": "reaction energy with all the products on the surface, from the reactants apart", "eV": {"r²SCAN+rVV10": 0.91, "optB88-vdW": 0.44, "rev-vdW-DF2": 0.84, "RPBE": 1.76}, "agreement": "The slab's 3 methods with dispersion agree on the sign, and span 0.47 eV, or 52% of r²SCAN+rVV10's value. RPBE, without dispersion, has the same sign as r²SCAN+rVV10."}, {"quantity": "reaction energy with the by-product in the gas, from the reactants apart", "eV": {"r²SCAN+rVV10": 1.74, "optB88-vdW": 1.14, "rev-vdW-DF2": 1.54, "RPBE": 2.13}, "agreement": "The slab's 3 methods with dispersion agree on the sign, and span 0.60 eV, or 34% of r²SCAN+rVV10's value. RPBE, without dispersion, has the same sign as r²SCAN+rVV10."}, {"quantity": "desorption energy of the by-product, which includes the surface's relaxation afterwards, with no barrier searched for", "eV": {"r²SCAN+rVV10": 0.83, "optB88-vdW": 0.7, "rev-vdW-DF2": 0.7, "RPBE": 0.37}, "agreement": "The slab's 3 methods with dispersion agree on the sign, and span 0.13 eV, or 16% of r²SCAN+rVV10's value. RPBE, without dispersion, has the same sign as r²SCAN+rVV10."}], "states": [{"state": "the path's start", "is": "a minimum", "energy_eV": 0.61, "lengths_Å": {"Ru73–C86": 1.99, "C86–Cu49": 1.96}, "bonded_neighbours_Å": {"Cu49": "C86 1.96, Cl65 2.25, Cl72 2.29, Ru73 2.54", "Ru73": "C88 1.91, C84 1.93, C86 1.99, C75 2.08, C76 2.22, C77 2.24, C74 2.27, Cu49 2.54", "C86": "O87 1.16, Cu49 1.96, Ru73 1.99"}, "bader_charges_e": {"Cu49": 0.66, "Ru73": 0.83, "C86": 0.89, "sum over the atoms from the gas": 0.02}, "work_function_eV": 4.05, "dipole_e_Å": 0.31, "other_bonds_since_the_reactants": "Cu49–Ru73 formed, and Cu33–Cu49, Cu34–Cu49, Cu37–Cu49, Cu38–Cu49, Cu49–Cu50, Cu49–Cu52, Cu49–Cu53 and Cu49–Cu61 parted"}, {"state": "the saddle", "is": "a saddle", "energy_eV": 1.71, "lengths_Å": {"Ru73–C86": 2.95, "C86–Cu49": 1.81}, "imaginary_wavenumber_per_cm": 70, "bonded_neighbours_Å": {"Cu49": "C86 1.81, Cl72 2.23, Cl65 2.27, Ru73 2.82", "Ru73": "C88 1.88, C84 1.89, C75 2.07, C76 2.14, C77 2.26, C74 2.28, Cu49 2.82", "C86": "O87 1.14, Cu49 1.81"}, "bader_charges_e": {"Cu49": 0.69, "Ru73": 0.75, "C86": 1.06, "sum over the atoms from the gas": -0.07}, "work_function_eV": 4.85, "dipole_e_Å": -0.14, "other_bonds_since_the_reactants": "Cu33–Cu49, Cu34–Cu49, Cu37–Cu49, Cu38–Cu49, Cu49–Cu50, Cu49–Cu52, Cu49–Cu53 and Cu49–Cu61 parted"}, {"state": "the path's end", "is": "a minimum", "energy_eV": 1.19, "lengths_Å": {"Ru73–C86": 3.87, "C86–Cu49": 1.82}, "bonded_neighbours_Å": {"Cu49": "C86 1.82, C88 2.18, Cl65 2.37, Cl72 2.38, Ru73 2.61", "Ru73": "C84 1.90, C88 1.90, C75 2.07, C76 2.16, C74 2.24, C77 2.27, Cl72 2.59, Cu49 2.61", "C86": "O87 1.13, Cu49 1.82"}, "bader_charges_e": {"Cu49": 0.69, "Ru73": 0.8, "C86": 1.08, "sum over the atoms from the gas": -0.03}, "work_function_eV": 4.76, "dipole_e_Å": -0.09, "other_bonds_since_the_reactants": "Cu49–Ru73, Cu49–C88 and Cl72–Ru73 formed, and Cu33–Cu49, Cu34–Cu49, Cu37–Cu49, Cu38–Cu49, Cu49–Cu50, Cu49–Cu52, Cu49–Cu53 and Cu49–Cu61 parted"}, {"state": "the settled product", "bonded_neighbours_Å": {"Cu49": "C86 1.82, C77 2.15, Cl66 2.34, Ru73 2.60", "Ru73": "C84 1.88, C88 1.90, C75 2.06, C76 2.17, C74 2.27, C77 2.31, Cl72 2.53, Cu49 2.60", "C86": "O87 1.13, Cu49 1.82"}, "bader_charges_e": {"Cu49": 0.64, "Ru73": 0.84, "C86": 1.08}, "work_function_eV": 4.01, "dipole_e_Å": 0.33}, {"state": "the product without its by-product", "bonded_neighbours_Å": {"Cu49": "C77 1.94, Cl66 2.18, Ru73 2.55", "Ru73": "C84 1.86, C88 1.89, C75 2.10, C76 2.16, C74 2.28, Cl72 2.51, Cu49 2.55"}, "bader_charges_e": {"Cu49": 0.5, "Ru73": 0.82}, "work_function_eV": 4.37, "dipole_e_Å": 0.13}], "vibrations_at_its_top": {"method": "r²SCAN+rVV10, harmonic, with imaginary wavenumbers written as negative", "moving_atoms": "C7H6ClCuO3Ru", "zero_point_energy_less_the_reactants_eV": -0.02, "wavenumbers_per_cm": [3226, 3213, 3211, 3128, 3119, 3111, 2125, 2052, 2005, 1505, 1501, 1485, 1383, 1353, 1050, 1039, 1009, 964, 956, 904, 865, 830, 801, 769, 745, 580, 560, 512, 500, 490, 466, 458, 452, 433, 406, 362, 347, 313, 295, 259, 153, 130, 128, 117, 113, 100, 93, 91, 85, 68, 60, 49, 47, 30, 21, 20, -84]}, "positions_Å": {"the saddle": "Cu49 5.77 4.31 14.06; Cl65 6.31 6.30 13.11; Cl72 3.79 3.84 13.13; Ru73 4.10 4.55 16.32; C74 2.20 3.30 16.13; C75 2.97 3.13 17.31; C76 3.01 4.30 18.15; C77 4.24 2.48 17.19; H78 2.27 2.56 15.34; H79 1.29 3.88 16.16; H80 3.64 4.30 19.03; H81 2.12 4.93 18.21; H82 4.87 2.41 18.07; H83 4.36 1.70 16.45; C84 3.34 6.22 15.84; O85 2.83 7.24 15.71; C86 6.66 3.44 15.36; O87 7.32 2.89 16.10; C88 5.59 5.36 17.13; O89 6.42 5.87 17.75", "the product without its by-product": "Cu49 4.54 1.43 14.72; Cl66 6.19 1.18 13.31; Cl72 3.88 3.88 12.91; Ru73 3.97 3.81 15.42; C74 1.75 3.49 15.84; C75 2.63 2.70 16.60; C76 3.51 3.40 17.49; C77 3.13 1.43 16.06; H78 1.19 3.05 15.03; H79 1.33 4.39 16.28; H80 4.27 2.84 18.03; H81 3.13 4.28 18.01; H82 3.65 0.82 16.80; H83 2.39 0.87 15.49; C84 3.82 5.65 15.64; O85 3.75 6.78 15.80; C88 5.85 3.84 15.58; O89 6.97 3.88 15.82"}, "notes_on_the_results": {"doubts": ["Its by-product was taken away and the rest relaxed. A short scan of any bond that held it met nothing harder than the reaction itself, but no saddle was searched for, so the rate is an upper limit.", "The path's start lies 0.61 eV above the reactants apart. No path up to it was converged, so a higher saddle may lie there."]}}, {"sort": "scission of one of its C–H bonds on the face's metal atoms", "equation": "Ru(tmm)(CO)₃ → C₇H₅O₃Ru* + H*, by C–H scission, on the face's metal atoms", "reacting_bonds": {"where_the_path's_search_began": "at a C bonded to one C, two H and one Ru, with the molecule's H brought to a Cu atom bonded to two Cl and eight Cu, and its C to a Cu atom bonded to two Cl and eight Cu", "bonds_to_break": ["C74–H78"], "pairs_that_the_search_drew_together": ["H78–Cu53", "C74–Cu52"]}, "outcome": "One saddle was found on the path.", "doubts": ["Some of these results are doubtful; see the notes after them."], "values": [{"quantity": "barrier, from the bound molecule to the highest saddle", "eV": {"r²SCAN+rVV10": 2.82, "optB88-vdW": 2.57, "rev-vdW-DF2": 2.63, "RPBE": 2.93}, "agreement": "The slab's 3 methods with dispersion span 0.25 eV, or 9% of r²SCAN+rVV10's value."}, {"quantity": "energy of the highest saddle, from the reactants apart", "eV": {"r²SCAN+rVV10": 2.35, "optB88-vdW": 2.01, "rev-vdW-DF2": 2.25, "RPBE": 3.22}, "agreement": "The slab's 3 methods with dispersion agree on the sign, and span 0.34 eV, or 14% of r²SCAN+rVV10's value. RPBE, without dispersion, has the same sign as r²SCAN+rVV10."}, {"quantity": "reaction energy with all the products on the surface, from the reactants apart", "eV": {"r²SCAN+rVV10": 2.06, "optB88-vdW": 1.74, "rev-vdW-DF2": 1.99, "RPBE": 2.77}, "agreement": "The slab's 3 methods with dispersion agree on the sign, and span 0.32 eV, or 16% of r²SCAN+rVV10's value. RPBE, without dispersion, has the same sign as r²SCAN+rVV10."}], "states": [{"state": "the saddle", "is": "a saddle", "energy_eV": 2.35, "lengths_Å": {"C74–H78": 1.82, "H78–Cu53": 1.93, "C74–Cu52": 1.85}, "imaginary_wavenumber_per_cm": 868, "bonded_neighbours_Å": {"Cu52": "H78 1.56, C74 1.85, Cl65 2.14, Cu49 2.72, Ru73 2.83", "Cu53": "8 Cu at 2.43 to 2.61, Cl68 2.51", "C74": "H79 1.08, C75 1.44, Cu52 1.85, Ru73 2.22", "H78": "Cu52 1.56"}, "bader_charges_e": {"Cu52": 0.6, "Cu53": 0.16, "C74": -0.33, "H78": -0.08, "sum over the atoms from the gas": -0.08}, "work_function_eV": 4.38, "dipole_e_Å": 0.13, "other_bonds_since_the_reactants": "Cu52–Cl65 and Cu52–Ru73 formed, and Cu33–Cu52, Cu36–Cu52, Cu37–Cu52, Cu40–Cu52, Cu49–Cl65, Cu51–Cu52, Cu52–Cu56, Cu52–Cu64 and 3 more parted"}, {"state": "the path's end", "is": "a minimum", "energy_eV": 2.06, "lengths_Å": {"C74–H78": 2.73, "H78–Cu53": 1.69, "C74–Cu52": 1.85}, "bonded_neighbours_Å": {"Cu52": "H78 1.67, C74 1.85, Cl65 2.18, Cu49 2.79", "Cu53": "H78 1.69, 8 Cu at 2.47 to 2.55, Cl68 2.55", "C74": "H79 1.09, C75 1.44, Cu52 1.85, Ru73 2.24", "H78": "Cu52 1.67, Cu53 1.69, Cu49 1.71"}, "bader_charges_e": {"Cu52": 0.62, "Cu53": 0.21, "C74": -0.36, "H78": -0.25, "sum over the atoms from the gas": -0.41}, "work_function_eV": 4.93, "dipole_e_Å": -0.17, "other_bonds_since_the_reactants": "Cu49–H78, Cu52–Cl65 and Cu52–H78 formed, and Cu33–Cu52, Cu36–Cu52, Cu37–Cu52, Cu40–Cu52, Cu49–Cl65, Cu51–Cu52, Cu52–Cu56, Cu52–Cu64 and 3 more parted"}], "notes_on_the_results": {"doubts": ["The path's start lies 0.59 eV above the reactants apart. No path up to it was converged, so a higher saddle may lie there."]}}], "other_sorts_that_were_searched": [{"sort": "scission of one of its C–H bonds at the face's Cl", "equation": "Ru(tmm)(CO)₃ → C₇H₅O₃Ru* + H*, by C–H scission, with the H going to the face's Cl", "outcome": "The potential ranked it behind those above, so DFT didn't follow it."}, {"sort": "scission of its Ru–tmm bond", "equation": "Ru(tmm)(CO)₃ → Ru(CO)₃* + tmm*", "outcome": "The potential ranked it behind those above, so DFT didn't follow it."}], "rates": {"about": "Rates are by transition-state theory, from each named method's energies on r²SCAN+rVV10's structures, with a value for each temperature. The spread is the range of the methods' logarithms. rev-vdW-DF2 and optB88-vdW are close kin, so their agreement shows little. Gases are ideal, with their translation, rigid rotation, symmetry number and spin. Calculated vibrations are r²SCAN+rVV10's harmonic ones, of the whole molecule and of the surface's light atoms that it engages. A small imaginary one counts as real, and any under 50 cm⁻¹ is raised to that. Estimated vibrations come from a rule of ours, which turns a gas's rigid motions into soft vibrations and is fitted to calculated ones, so their prefactors are only typical ones. On 919 calculated states, most of them outside that fit, it misses the free energy's thermal part by 12% on average (about 13-fold in a rate at 280 °C), and by far more with bulky ligands, so it's shifted to match a like calculated state where there is one. Every site is taken to cover 0.2 nm², to match the calculated one, to ignore its neighbours and to trap each molecule that strikes it while it's empty. Desorption follows from that by detailed balance. “At once” marks a constant over kT/h, about 10¹³ s⁻¹, where this theory fails and no spread is given. A reaction's rate is how fast an unreacted site is converted for good, if that were its only reaction. A product can fall back until its by-product leaves, or until a further step uses it up, which is assumed to take a second. Only the time that a site spends unreacted is counted, so a rate can exceed that step's. An H atom that splits off an arriving molecule on a metal is assumed not to return. The rate includes the wait for a molecule, so it can't exceed the collisions, and methods that all reach that limit may still differ on the barrier. Tunnelling, other conformers and a weakly bound molecule's free gliding are left out, so the spread isn't the whole error. These are single steps on an ideal face, and not rates of growth.", "celsius": [150, 250, 350, 450], "gas_pressure_Pa": 10, "log10_collisions_with_a_site_per_second": [4.2, 4.2, 4.1, 4.1], "the_whole_molecule": {"vibrations": "calculated", "entropy_of_adsorption_J_per_mol_K_at_250_C_and_1_bar": -169, "desorption": {"log10_rate_constant_per_second": {"r²SCAN+rVV10": [12.5, "at once", "at once", "at once"], "rev-vdW-DF2": ["at once", "at once", "at once", "at once"], "optB88-vdW": [11.5, 12.5, "at once", "at once"]}}, "log10_share_of_sites_taken_if_it_did_not_react": {"r²SCAN+rVV10": [-8.3, -9.2, -9.8, -10.2], "rev-vdW-DF2": [-9.3, -10.0, -10.5, -10.8], "optB88-vdW": [-7.3, -8.3, -9.0, -9.5], "spread": [2.0, 1.7, 1.5, 1.3]}}, "reactions": [{"equation": "Ru(tmm)(CO)₃ → Ru(tmm)(CO)₂* + CO*, and then CO leaves to the gas", "vibrations": "calculated", "over_its_transition_state_from_the_bound_molecule": {"log10_prefactor_per_second_at_250_C": 13.1, "arrhenius_activation_energy_eV_at_250_C": {"r²SCAN+rVV10": 2.16, "rev-vdW-DF2": 1.99, "optB88-vdW": 1.78}, "log10_rate_constant_per_second": {"r²SCAN+rVV10": [-12.7, -7.8, -4.4, -2.0], "rev-vdW-DF2": [-10.6, -6.1, -3.0, -0.8], "optB88-vdW": [-8.1, -4.0, -1.3, 0.7], "spread": [4.6, 3.8, 3.1, 2.7]}}, "log10_reverse_rate_constant_per_second": {"r²SCAN+rVV10": [4.2, 6.0, 7.2, 8.2], "rev-vdW-DF2": [4.4, 6.2, 7.5, 8.3], "optB88-vdW": [4.3, 6.1, 7.3, 8.2], "spread": [0.2, 0.2, 0.3, 0.1]}, "desorption_of_its_by_product": {"log10_prefactor_per_second_at_250_C": 15.7, "arrhenius_activation_energy_eV_at_250_C": {"r²SCAN+rVV10": 0.74, "rev-vdW-DF2": 0.61, "optB88-vdW": 0.6}, "log10_rate_constant_per_second": {"r²SCAN+rVV10": [6.9, 8.6, 9.7, 10.5], "rev-vdW-DF2": [8.5, 9.9, 10.8, 11.4], "optB88-vdW": [8.5, 9.9, 10.8, 11.5], "spread": [1.6, 1.3, 1.1, 1.0]}}, "log10_chance_that_a_colliding_molecule_reacts_before_it_leaves": {"r²SCAN+rVV10": [-25.2, -21.1, -18.3, -16.3], "rev-vdW-DF2": [-24.2, -20.3, -17.6, -15.7], "optB88-vdW": [-19.6, -16.6, -14.5, -13.0], "spread": [5.6, 4.5, 3.8, 3.3]}, "log10_rate_per_site_per_second_if_it_were_the_only_reaction": {"r²SCAN+rVV10": [-21.0, -17.0, -14.2, -12.2], "rev-vdW-DF2": [-20.0, -16.1, -13.5, -11.6], "optB88-vdW": [-15.3, -12.4, -10.3, -8.8], "spread": [5.7, 4.6, 3.9, 3.4]}}, {"equation": "Ru(tmm)(CO)₃ → C₇H₅O₃Ru* + H*, by C–H scission, on the face's metal atoms", "note": "By r²SCAN+rVV10 at 150 °C its H could return within a second, so its rate holds only if that H is carried off.", "vibrations": "calculated and estimated", "over_its_transition_state_from_the_bound_molecule": {"log10_prefactor_per_second_at_250_C": 12.2, "log10_rate_constant_per_second": {"r²SCAN+rVV10": [-19.8, -13.7, -9.5, -6.5], "rev-vdW-DF2": [-17.5, -11.9, -8.0, -5.2], "optB88-vdW": [-16.8, -11.2, -7.5, -4.8], "spread": [3.0, 2.5, 2.0, 1.7]}}, "log10_rate_per_site_per_second_if_it_were_the_only_reaction": {"r²SCAN+rVV10": [-28.1, -22.9, -19.3, -16.7], "rev-vdW-DF2": [-26.9, -21.9, -18.5, -16.0], "optB88-vdW": [-24.0, -19.6, -16.5, -14.3], "spread": [4.1, 3.3, 2.8, 2.4]}}]}, "run_times": ["placing of the adsorbate's starts, by geometry alone: 3 s on 4 vCPUs (AMD EPYC).", "relaxations with a learned potential, and not DFT, 2 runs (89 atoms): 4 to 49 s each on one shared H100.", "anneals by molecular dynamics, and relaxations with a learned potential, and not DFT, 3 runs (89 atoms): 37 to 66 s each on one shared H100.", "search for poses with the learned potential PET-MAD-S 1.6.0 and D3 (89 atoms): 1,805 s on 16 vCPUs (AMD EPYC).", "r²SCAN+rVV10 relaxation, with the learned potential PET-MAD choosing the steps, 4 runs (72 atoms): 176 to 2,286 s each on 16 vCPUs (Intel Xeon).", "r²SCAN+rVV10 single point, with a search for lower electronic states, 4 runs (72 atoms): 1,436 to 2,327 s each on 16 vCPUs (Intel Xeon).", "r²SCAN+rVV10 relaxation of a molecule in the DFT code, with the learned potential PET-MAD choosing the steps, 2 runs (2 to 17 atoms): 42 to 43 s each on 8 vCPUs (AMD EPYC, Intel Xeon).", "r²SCAN+rVV10 single point of a molecule in the DFT code, with a search for lower electronic states, 2 runs (2 to 17 atoms): 44 to 45 s each on 8 vCPUs (AMD EPYC, Intel Xeon).", "r²SCAN+rVV10 relaxation, with the learned potential PET-MAD choosing the steps, 9 runs (87 to 89 atoms): 360 to 1,453 s each on 32 vCPUs (AMD EPYC, Intel Xeon).", "r²SCAN+rVV10 single point, with a search for lower electronic states, 10 runs (87 to 89 atoms): 509 to 4,768 s each on 32 vCPUs (AMD EPYC, Intel Xeon).", "search for the step's paths with the learned potential PET-MAD and D3(BJ), 4 runs (89 atoms): 2,983 to 9,260 s each on 16 vCPUs (AMD EPYC, Intel Xeon).", "r²SCAN+rVV10 search for saddles and their ends in the DFT code, with the learned potential PET-MAD choosing the steps, 2 runs (89 atoms): 3,512 to 4,412 s each on 32 vCPUs (AMD EPYC).", "rev-vdW-DF2 single point, with a search for lower electronic states, 3 runs (87 to 89 atoms): 332 to 998 s each on 32 vCPUs (AMD EPYC, Intel Xeon).", "optB88-vdW single point, with a search for lower electronic states, 3 runs (87 to 89 atoms): 284 to 842 s each on 32 vCPUs (AMD EPYC).", "RPBE single point, with a search for lower electronic states, 3 runs (87 to 89 atoms): 496 to 959 s each on 32 vCPUs (AMD EPYC, Intel Xeon).", "rev-vdW-DF2 single point of a molecule in the DFT code, with a search for lower electronic states, 2 runs (2 to 17 atoms): 21 to 36 s each on 8 vCPUs (AMD EPYC, Intel Xeon).", "optB88-vdW single point of a molecule in the DFT code, with a search for lower electronic states, 2 runs (2 to 17 atoms): 22 to 38 s each on 8 vCPUs (AMD EPYC, Intel Xeon).", "RPBE single point of a molecule in the DFT code, with a search for lower electronic states, 2 runs (2 to 17 atoms): 13 to 17 s each on 8 vCPUs (AMD EPYC, Intel Xeon).", "rev-vdW-DF2 single point, with a search for lower electronic states (72 atoms): 394 s on 16 vCPUs (AMD EPYC).", "optB88-vdW single point, with a search for lower electronic states (72 atoms): 412 s on 16 vCPUs (AMD EPYC).", "RPBE single point, with a search for lower electronic states (72 atoms): 395 s on 16 vCPUs (AMD EPYC).", "rev-vdW-DF2 single points on 3 structures in the DFT code, with a search for lower electronic states, 2 runs (89 atoms): 1,065 to 1,431 s each on 32 vCPUs (AMD EPYC).", "optB88-vdW single points on 3 structures in the DFT code, with a search for lower electronic states, 2 runs (89 atoms): 1,114 to 3,120 s each on 32 vCPUs (AMD EPYC, Intel Xeon).", "RPBE single points on 3 structures in the DFT code, with a search for lower electronic states, 2 runs (89 atoms): 998 to 1,254 s each on 32 vCPUs (AMD EPYC).", "r²SCAN+rVV10 force constants by finite differences in the DFT code, 10 runs (87 to 89 atoms): 2,233 to 11,997 s each on 32 vCPUs (AMD EPYC, Intel Xeon).", "r²SCAN+rVV10 force constants by finite differences in the DFT code, 2 runs (2 to 17 atoms): 61 to 810 s each on 8 vCPUs (AMD EPYC, Intel Xeon).", "r²SCAN+rVV10 force constants by finite differences in the DFT code, 2 runs (72 atoms): 708 to 1,730 s each on 16 vCPUs (Intel Xeon).", "r²SCAN+rVV10 scan of a by-product's bond to the surface in the DFT code, with the learned potential PET-MAD choosing the steps (89 atoms): 5,317 s on 32 vCPUs (Intel Xeon)."]}